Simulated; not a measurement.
{"series": "A molecule parts over two of the surface's atoms (the etchant: HX; the proton's relay: none; the surface: bare β-Si₃N₄(0001); the earlier steps: 1 × HX on one N; the atoms to which its halves are drawn: Si and NH)", "what_changes": "the halogen X", "about": "These values are gathered from the members' own records, and the series may have further members that aren't given here. A pair of members is compared in the methods that have both. The methods disagree on it if two put it in opposite orders, each by more than any stated margin, and it's otherwise too close to tell if one is within that margin. Signs are counted likewise. A percentage is null where the mean size is within the margin. Agreement between methods doesn't show that they're right.", "quantities": [{"quantity": "the largest rise on the whole way from the reactants to the products, any desorption included, in eV", "methods_and_checks": ["Plane-wave PAW DFT on slabs in VASP 6.6.1, with no zero-point terms. A learned potential proposed the structures, r²SCAN+rVV10 converged them, and any other method is a single point on those. This sort of step hasn't been checked against measurements. Where 17 saddles from the same search were set against experiments, mostly for small molecules on silicon and metals, r²SCAN+rVV10's energy from the gas was off by 0.38 eV on average (70% of their mean size), and too low in 16. These checks, and any counts of repeated searches, are from calculations in our DFT code, another code. The quickest 26 of 28 steps that were searched afresh in both codes had the same sort of outcome, though in one a search found only a part of the path. Their r²SCAN+rVV10 barriers and other energies differed by a mean 0.018 eV (under 2%), and by at most 0.05 eV but for two reaction energies (0.13 and 0.28 eV), whose searches probably found different products. The other 2 weren't compared. RPBE has no dispersion term, so can put a state that dispersion binds, as it does a large adsorbed molecule, far too high. The methods' agreement is therefore also counted without it."], "members": [{"member": "F", "note": "A path with no barrier was found. The rise from the adsorbed complex is unknown."}, {"member": "Cl", "note": "No saddle was found. Its own record lists a doubt.", "r²SCAN+rVV10": 0.0}, {"member": "Br", "note": "Its own record lists a doubt.", "r²SCAN+rVV10": 0.08, "HSE06-D3(BJ)": 0.07, "rev-vdW-DF2": 0.1, "RPBE": 0.1}]}, {"quantity": "the adsorption energy, in eV", "methods_and_checks": ["Plane-wave PAW DFT on slabs in VASP 6.6.1, with no zero-point terms. A learned potential proposed the structures, r²SCAN+rVV10 converged them, and any other method is a single point on those. This sort of step hasn't been checked against measurements. Where 17 saddles from the same search were set against experiments, mostly for small molecules on silicon and metals, r²SCAN+rVV10's energy from the gas was off by 0.38 eV on average (70% of their mean size), and too low in 16. These checks, and any counts of repeated searches, are from calculations in our DFT code, another code. The quickest 26 of 28 steps that were searched afresh in both codes had the same sort of outcome, though in one a search found only a part of the path. Their r²SCAN+rVV10 barriers and other energies differed by a mean 0.018 eV (under 2%), and by at most 0.05 eV but for two reaction energies (0.13 and 0.28 eV), whose searches probably found different products. The other 2 weren't compared. RPBE has no dispersion term, so can put a state that dispersion binds, as it does a large adsorbed molecule, far too high. The methods' agreement is therefore also counted without it."], "members": [{"member": "F", "note": "Its own record lists a doubt.", "r²SCAN+rVV10": -0.62, "HSE06-D3(BJ)": -0.53, "rev-vdW-DF2": -0.47, "RPBE": -0.11}, {"member": "Cl", "note": "Its own record lists a doubt.", "r²SCAN+rVV10": -0.78, "HSE06-D3(BJ)": -0.8, "rev-vdW-DF2": -0.69, "RPBE": -0.15}, {"member": "Br", "note": "Its own record lists a doubt.", "r²SCAN+rVV10": -0.87, "HSE06-D3(BJ)": -0.93, "rev-vdW-DF2": -0.82, "RPBE": -0.22}], "agreement": {"margin": 0.03, "all methods but RPBE": {"on_each_member's_sign": {"agree": 3, "disagree": 0}, "on_each_pair's_order": {"agree": 3, "disagree": 0}}, "all methods": {"on_each_member's_sign": {"agree": 3, "disagree": 0}, "on_each_pair's_order": {"agree": 3, "disagree": 0}}, "HSE06-D3(BJ) against r²SCAN+rVV10": {"on_each_member's_sign": {"agree": 3, "disagree": 0}, "on_each_pair's_order": {"agree": 3, "disagree": 0}, "mean_difference": 0.00333, "mean_absolute_difference_as_percent_of_the_mean_size": 7.5, "mean_absolute_difference_in_changes_between_members_as_percent_of_their_mean_size": 60.0}, "rev-vdW-DF2 against r²SCAN+rVV10": {"on_each_member's_sign": {"agree": 3, "disagree": 0}, "on_each_pair's_order": {"agree": 3, "disagree": 0}, "mean_difference": 0.0967, "mean_absolute_difference_as_percent_of_the_mean_size": 12.8, "mean_absolute_difference_in_changes_between_members_as_percent_of_their_mean_size": 40.0}, "RPBE against r²SCAN+rVV10": {"on_each_member's_sign": {"agree": 3, "disagree": 0}, "on_each_pair's_order": {"agree": 3, "disagree": 0}, "mean_difference": 0.597, "mean_absolute_difference_as_percent_of_the_mean_size": 78.9, "mean_absolute_difference_in_changes_between_members_as_percent_of_their_mean_size": 56.0}}}, {"quantity": "the reaction energy, in eV", "methods_and_checks": ["Plane-wave PAW DFT on slabs in VASP 6.6.1, with no zero-point terms. A learned potential proposed the structures, r²SCAN+rVV10 converged them, and any other method is a single point on those. This sort of step hasn't been checked against measurements. Where 17 saddles from the same search were set against experiments, mostly for small molecules on silicon and metals, r²SCAN+rVV10's energy from the gas was off by 0.38 eV on average (70% of their mean size), and too low in 16. These checks, and any counts of repeated searches, are from calculations in our DFT code, another code. The quickest 26 of 28 steps that were searched afresh in both codes had the same sort of outcome, though in one a search found only a part of the path. Their r²SCAN+rVV10 barriers and other energies differed by a mean 0.018 eV (under 2%), and by at most 0.05 eV but for two reaction energies (0.13 and 0.28 eV), whose searches probably found different products. The other 2 weren't compared. RPBE has no dispersion term, so can put a state that dispersion binds, as it does a large adsorbed molecule, far too high. The methods' agreement is therefore also counted without it."], "members": [{"member": "F", "note": "Its own record lists a doubt. Its path ends as F (on 1 Si) + *NH–H.", "r²SCAN+rVV10": -2.77, "HSE06-D3(BJ)": -2.65, "rev-vdW-DF2": -2.51, "RPBE": -2.1}, {"member": "Cl", "note": "Its own record lists a doubt. Its path ends as Cl (on 1 Si) + *NH–H.", "r²SCAN+rVV10": -2.09, "HSE06-D3(BJ)": -2.15, "rev-vdW-DF2": -1.93, "RPBE": -1.38}, {"member": "Br", "note": "Its own record lists a doubt. Its path ends as Br (on 1 Si) + *NH–H.", "r²SCAN+rVV10": -2.0, "HSE06-D3(BJ)": -2.12, "rev-vdW-DF2": -1.86, "RPBE": -1.27}], "agreement": {"margin": 0.03, "all methods but RPBE": {"on_each_member's_sign": {"agree": 3, "disagree": 0}, "on_each_pair's_order": {"agree": 2, "disagree": 0, "too_close_to_tell": 1}}, "all methods": {"on_each_member's_sign": {"agree": 3, "disagree": 0}, "on_each_pair's_order": {"agree": 2, "disagree": 0, "too_close_to_tell": 1}}, "HSE06-D3(BJ) against r²SCAN+rVV10": {"on_each_member's_sign": {"agree": 3, "disagree": 0}, "on_each_pair's_order": {"agree": 2, "disagree": 0, "too_close_to_tell": 1}, "mean_difference": -0.02, "mean_absolute_difference_as_percent_of_the_mean_size": 4.4, "mean_absolute_difference_in_changes_between_members_as_percent_of_their_mean_size": 31.2}, "rev-vdW-DF2 against r²SCAN+rVV10": {"on_each_member's_sign": {"agree": 3, "disagree": 0}, "on_each_pair's_order": {"agree": 3, "disagree": 0}, "mean_difference": 0.187, "mean_absolute_difference_as_percent_of_the_mean_size": 8.2, "mean_absolute_difference_in_changes_between_members_as_percent_of_their_mean_size": 15.6}, "RPBE against r²SCAN+rVV10": {"on_each_member's_sign": {"agree": 3, "disagree": 0}, "on_each_pair's_order": {"agree": 3, "disagree": 0}, "mean_difference": 0.703, "mean_absolute_difference_as_percent_of_the_mean_size": 30.8, "mean_absolute_difference_in_changes_between_members_as_percent_of_their_mean_size": 7.8}}}]}